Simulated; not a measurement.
{"material": "amorphous SiO₂/largely crystalline HfO₂ with an oxide layer of La", "family": "dipole layers between amorphous silica and largely crystalline hafnia", "design": {"dopant": "La", "codopant": null, "share": 50}, "added_cations_1e14_per_cm2": {"La": 7.26}, "method": "Learned potentials made this structure. NEP89 quenched the two films, and PET-MAD relaxed them, and then, with every mass set to 25 u, melted the middle of the stack at 5000 K, held it at 3200 K for 4.5 ps, cooled it to 1400 K in 9 ps and then to 100 K, and relaxed it. r²SCAN at 500 eV (PAW, Γ point, dipole correction) then relaxed it for up to 12 steps, towards 0.12 eV/Å. Atoms tagged 0 stayed where the potentials put them, and those tagged 2 moved as one body. The undoped stacks' and crystalline oxides' values were calculated beforehand in the DFT code, with the same PAW files. A threshold shift is the vacuum step of a blank, which is the same stack with a layer of HfO₂, less this stack's.", "check_against_measurements": "This method missed its check: for six elements, differences between mean shifts were 0.32 V off, where 0.25 was allowed and predicting no change gives 0.44. That supports a large change's direction, and not its size. The other quantities are unchecked.", "limits": "There is no silicon channel, gate metal or fixed charge, and the layer was put at the interface by hand. The potentials have no explicit long-range electrostatics. PET-MAD's energies favour large dipoles more than r²SCAN's do, so it probably exaggerates differences between layers. The slab's free faces can set its gap. The melt's height is fixed by an assumed volume for each oxide, which the added thickness mostly repeats.", "note": "This is one small glass. Its step scatters from glass to glass by 0.6 to 1.2 V, depending on the layer, so only the mean of many is a prediction. A state's shares are as the DFT code divides it among the atoms, and another division would give other shares.", "zero_of_the_shifts": "The blank only adds HfO₂ to HfO₂, which should shift nothing, yet its vacuum step lies 0.26 ± 0.05 V from that of the stack with no layer, for an unknown cause. So the zero of these shifts is unsure by about that much, and those from the blank were mostly more negative than the measured ones.", "threshold_shift_of_all_cells_V": {"mean": -0.573, "standard_error": 0.06, "cells": 127, "mean_from_the_stack_with_no_layer": -0.309}, "r2SCAN": {"vacuum_step_hafnia_less_silica_eV": -0.865, "slab_gap_eV": 3.805, "highest_filled_state_shares": {"Si": 0.0, "O": 0.96, "Hf": 0.03, "La": 0.0}, "lowest_empty_state_shares": {"Si": 0.05, "O": 0.41, "Hf": 0.11, "La": 0.43}, "threshold_shift_V": -0.531, "largest_force_left_eV_per_angstrom": 0.098, "dopants": {"La": {"effective_coordination_number": 5.22, "oxygen_bond_angstrom": 2.421, "share_of_its_oxygens_on_Si": 0.54, "share_of_its_oxygens_on_Hf": 0.63}}, "Si_O_Si_bridges": 36, "oxygens_on_one_Si": 23, "O_O_bonds": 0}, "structure_from_the_learned_potentials": {"cell_angstrom": [10.5, 10.5, 29.0], "elements": "Si O O Si O O O O O O O O O O Si O O O O Si O Si O Si O O O Si O O Si O Si Si O O O O O Si O O Si Si Si Si Si O O O O O O Si Si O O O Si Si Si Si O O O O O O Si Si O O O O Hf O O Hf Hf O O Hf O O O O O Hf Hf O O Hf Hf O O Hf O O O O O Hf O O O Hf Hf Hf O O Hf O O O Hf O O O O O O O O Hf O Hf Hf Hf Hf O O O O O O O O Hf Hf Hf Hf O O O La O O O La O La La O O O La O O La La O O O La", "tags": "10011111001101001000000010101101100110010001010000011001001111001111100122122122222111111222112121112121222112121222112211221121211122121222111111111111111111111111", "positions_angstrom": [[5.611, 6.019, 9.529], [6.033, 1.217, 6.09], [3.886, 8.082, 8.406], [6.231, 3.093, 13.03], [5.896, 1.588, 18.192], [9.914, 7.422, 11.094], [10.426, 0.857, 9.092], [9.436, 2.387, 12.996], [4.447, 2.524, 7.816], [1.002, 2.716, 5.053], [6.72, 6.998, 9.961], [0.582, 2.306, 11.238], [8.086, 0.843, 7.776], [1.481, 7.734, 9.523], [3.244, 1.565, 8.346], [6.092, 9.52, 7.622], [1.112, 4.033, 13.236], [9.304, 9.105, 7.825], [6.905, 5.936, 5.818], [1.547, 9.244, 5.657], [5.449, 5.414, 8.069], [9.769, 4.477, 8.286], [0.288, 3.91, 7.185], [2.596, 6.413, 5.78], [3.581, 10.105, 12.576], [10.462, 9.365, 5.378], [8.353, 10.234, 10.176], [6.982, 0.121, 6.792], [4.799, 2.935, 13.813], [4.839, 3.767, 16.874], [2.14, 1.703, 5.668], [6.885, 1.571, 13.291], [4.483, 6.106, 12.19], [4.805, 9.402, 8.593], [7.857, 9.764, 5.724], [8.95, 3.428, 9.16], [1.518, 6.005, 11.409], [8.753, 5.523, 7.595], [1.642, 5.239, 5.182], [6.141, 2.995, 17.393], [5.622, 3.816, 5.917], [9.032, 7.354, 5.761], [8.516, 5.862, 6.031], [1.082, 1.072, 10.266], [4.952, 2.414, 6.266], [8.994, 9.614, 14.885], [9.152, 8.893, 6.189], [4.192, 6.049, 5.76], [2.104, 0.169, 5.116], [2.278, 7.878, 5.075], [9.487, 4.816, 5.17], [2.524, 1.691, 9.77], [3.315, 5.335, 13.056], [5.515, 5.344, 6.433], [2.284, 7.912, 8.157], [5.058, 9.484, 10.209], [2.138, 6.531, 7.335], [2.01, 1.713, 7.304], [9.099, 10.44, 8.752], [0.522, 6.631, 10.272], [1.677, 5.521, 12.92], [0.548, 2.531, 12.868], [3.814, 0.082, 8.184], [1.738, 9.137, 7.26], [0.126, 5.425, 9.313], [1.167, 10.234, 11.086], [4.558, 5.528, 10.617], [4.0, 7.662, 11.95], [4.643, 9.187, 11.784], [0.465, 4.179, 5.595], [3.65, 2.209, 5.318], [5.992, 9.349, 12.631], [7.359, 10.146, 23.881], [2.111, 3.135, 23.898], [2.09, 8.626, 19.609], [2.112, 10.14, 23.886], [4.555, 6.632, 23.947], [7.424, 1.701, 19.816], [5.984, 3.135, 22.406], [9.799, 3.139, 23.944], [7.359, 3.142, 23.874], [0.739, 10.14, 22.414], [9.8, 6.642, 23.938], [9.909, 3.027, 15.637], [7.36, 3.918, 13.912], [5.228, 9.58, 16.456], [0.972, 1.072, 17.694], [8.419, 1.987, 14.708], [7.937, 8.64, 19.94], [2.111, 6.642, 23.896], [4.555, 3.13, 23.942], [0.741, 3.142, 22.423], [8.081, 5.107, 19.988], [7.039, 4.177, 18.253], [10.124, 4.89, 22.129], [6.87, 8.433, 16.186], [2.148, 8.388, 21.934], [4.029, 8.024, 18.938], [6.179, 10.134, 20.209], [9.806, 4.825, 18.658], [7.396, 8.39, 21.929], [1.366, 4.922, 19.222], [10.122, 8.391, 22.123], [7.482, 7.588, 14.332], [2.15, 4.892, 21.941], [8.654, 8.39, 23.511], [3.403, 1.383, 23.519], [8.977, 3.843, 17.138], [5.83, 2.94, 20.376], [7.397, 4.898, 21.925], [1.314, 0.634, 15.767], [4.554, 10.132, 23.945], [8.914, 6.951, 19.95], [9.8, 10.14, 23.937], [8.65, 1.39, 23.508], [7.394, 1.391, 21.923], [7.234, 2.72, 16.218], [6.901, 8.511, 18.216], [10.123, 1.393, 22.124], [4.868, 1.383, 22.123], [3.187, 1.45, 15.762], [6.345, 6.374, 20.193], [4.873, 4.886, 22.132], [3.403, 8.382, 23.52], [1.677, 5.218, 17.245], [7.01, 5.771, 14.782], [8.651, 4.89, 23.511], [5.033, 9.709, 18.521], [5.985, 10.136, 22.412], [0.994, 2.951, 20.08], [8.781, 10.476, 19.824], [1.248, 8.391, 17.921], [2.147, 1.395, 21.935], [4.871, 8.384, 22.129], [8.873, 2.013, 18.245], [7.361, 6.641, 23.89], [1.386, 1.579, 13.845], [0.742, 6.641, 22.42], [5.99, 6.636, 22.417], [3.406, 4.883, 23.525], [10.47, 1.274, 19.339], [0.876, 10.154, 20.285], [5.907, 6.603, 16.248], [8.585, 5.519, 16.031], [7.923, 8.334, 11.735], [1.202, 6.586, 14.007], [7.456, 10.24, 15.04], [3.376, 10.49, 19.212], [0.458, 7.105, 16.331], [8.579, 3.172, 20.455], [8.277, 2.183, 10.817], [3.087, 3.606, 15.304], [1.334, 6.698, 20.151], [1.506, 9.302, 15.159], [9.505, 9.168, 13.427], [1.368, 8.881, 12.819], [9.027, 8.61, 16.17], [6.388, 3.331, 11.457], [3.564, 2.185, 19.981], [4.888, 5.866, 18.495], [5.82, 5.928, 13.013], [9.775, 0.508, 15.237], [3.302, 4.372, 19.281], [4.996, 0.43, 14.361]]}, "structure_after_r2SCAN": {"cell_angstrom": [10.5, 10.5, 29.0], "elements": "Si O O Si O O O O O O O O O O Si O O O O Si O Si O Si O O O Si O O Si O Si Si O O O O O Si O O Si Si Si Si Si O O O O O O Si Si O O O Si Si Si Si O O O O O O Si Si O O O O Hf O O Hf Hf O O Hf O O O O O Hf Hf O O Hf Hf O O Hf O O O O O Hf O O O Hf Hf Hf O O Hf O O O Hf O O O O O O O O Hf O Hf Hf Hf Hf O O O O O O O O Hf Hf Hf Hf O O O La O O O La O La La O O O La O O La La O O O La", "tags": "10011111001101001000000010101101100110010001010000011001001111001111100122122122222111111222112121112121222112121222112211221121211122121222111111111111111111111111", "positions_angstrom": [[5.65, 5.931, 9.561], [6.033, 1.217, 6.09], [3.886, 8.082, 8.406], [6.264, 3.273, 12.866], [6.026, 1.748, 17.954], [9.943, 7.377, 11.112], [10.44, 0.898, 8.984], [9.463, 2.383, 12.837], [4.447, 2.524, 7.816], [1.002, 2.716, 5.053], [6.756, 6.912, 9.993], [0.591, 2.376, 11.098], [8.086, 0.843, 7.776], [1.456, 7.752, 9.506], [3.244, 1.565, 8.346], [6.092, 9.52, 7.622], [1.127, 4.039, 13.136], [9.304, 9.105, 7.825], [6.905, 5.936, 5.818], [1.547, 9.244, 5.657], [5.449, 5.414, 8.069], [9.769, 4.477, 8.286], [0.288, 3.91, 7.185], [2.596, 6.413, 5.78], [3.602, 10.196, 12.447], [10.462, 9.365, 5.378], [8.398, 10.25, 10.152], [6.982, 0.121, 6.792], [4.872, 3.14, 13.696], [4.969, 3.956, 16.724], [2.14, 1.703, 5.668], [6.896, 1.729, 13.083], [4.45, 6.161, 12.152], [4.805, 9.402, 8.593], [7.857, 9.764, 5.724], [8.927, 3.413, 9.096], [1.589, 5.98, 11.319], [8.753, 5.523, 7.595], [1.642, 5.239, 5.182], [6.279, 3.175, 17.196], [5.622, 3.816, 5.917], [9.032, 7.354, 5.761], [8.516, 5.862, 6.031], [1.075, 1.119, 10.173], [4.952, 2.414, 6.266], [9.118, 9.758, 14.73], [9.152, 8.893, 6.189], [4.192, 6.049, 5.76], [2.104, 0.169, 5.116], [2.278, 7.878, 5.075], [9.487, 4.816, 5.17], [2.55, 1.721, 9.762], [3.3, 5.412, 13.06], [5.515, 5.344, 6.433], [2.284, 7.912, 8.157], [5.12, 9.479, 10.187], [2.138, 6.531, 7.335], [2.01, 1.713, 7.304], [9.124, 10.457, 8.725], [0.537, 6.618, 10.249], [1.662, 5.538, 12.845], [0.575, 2.546, 12.726], [3.814, 0.082, 8.184], [1.738, 9.137, 7.26], [0.129, 5.411, 9.302], [1.15, 10.256, 10.942], [4.494, 5.564, 10.593], [3.962, 7.716, 11.92], [4.665, 9.212, 11.75], [0.465, 4.179, 5.595], [3.65, 2.209, 5.318], [5.994, 9.358, 12.623], [7.593, 10.334, 23.601], [2.345, 3.323, 23.618], [2.264, 8.817, 19.344], [2.345, 10.328, 23.606], [4.789, 6.82, 23.667], [7.591, 1.824, 19.54], [6.218, 3.324, 22.127], [10.033, 3.327, 23.664], [7.593, 3.331, 23.594], [0.972, 10.329, 22.134], [10.034, 6.831, 23.658], [9.983, 3.129, 15.373], [7.469, 4.046, 13.689], [5.328, 9.748, 16.2], [1.114, 1.334, 17.494], [8.459, 2.04, 14.527], [8.106, 8.763, 19.642], [2.345, 6.831, 23.617], [4.789, 3.318, 23.662], [0.975, 3.33, 22.143], [8.307, 5.253, 19.713], [7.211, 4.339, 18.024], [10.358, 5.078, 21.849], [6.941, 8.567, 15.916], [2.381, 8.576, 21.654], [4.179, 8.199, 18.675], [6.357, 10.32, 19.936], [10.024, 4.96, 18.37], [7.63, 8.578, 21.649], [1.569, 5.076, 18.988], [10.356, 8.58, 21.843], [7.618, 7.635, 14.101], [2.384, 5.081, 21.661], [8.888, 8.579, 23.231], [3.637, 1.571, 23.24], [9.127, 3.947, 16.889], [6.045, 3.142, 20.098], [7.631, 5.086, 21.645], [1.415, 0.728, 15.588], [4.788, 10.321, 23.665], [9.138, 7.116, 19.619], [10.034, 10.329, 23.657], [8.884, 1.578, 23.228], [7.628, 1.579, 21.643], [7.321, 2.894, 15.99], [7.02, 8.668, 17.931], [10.357, 1.582, 21.844], [5.101, 1.572, 21.843], [3.247, 1.615, 15.564], [6.604, 6.603, 19.936], [5.107, 5.075, 21.852], [3.637, 8.57, 23.24], [1.894, 5.331, 16.982], [7.118, 5.853, 14.614], [8.885, 5.078, 23.232], [5.196, 9.879, 18.259], [6.219, 10.324, 22.132], [1.202, 3.151, 19.848], [8.954, 10.602, 19.571], [1.34, 8.6, 17.708], [2.381, 1.583, 21.655], [5.105, 8.572, 21.849], [8.983, 2.115, 17.972], [7.594, 6.83, 23.61], [1.394, 1.52, 13.632], [0.975, 6.829, 22.14], [6.224, 6.825, 22.137], [3.64, 5.072, 23.245], [10.607, 1.472, 19.135], [1.075, 10.364, 20.024], [6.002, 6.74, 16.039], [8.704, 5.638, 15.848], [7.957, 8.346, 11.678], [1.137, 6.617, 13.889], [7.577, 10.391, 14.801], [3.54, 10.661, 18.931], [0.514, 7.211, 16.182], [8.807, 3.303, 20.15], [8.209, 2.19, 10.738], [3.158, 3.84, 15.252], [1.54, 6.864, 19.883], [1.578, 9.384, 15.01], [9.602, 9.336, 13.266], [1.421, 8.942, 12.684], [9.086, 8.712, 15.972], [6.374, 3.5, 11.281], [3.756, 2.343, 19.707], [5.077, 6.058, 18.291], [5.806, 5.986, 12.94], [9.865, 0.629, 15.177], [3.493, 4.549, 19.041], [4.995, 0.622, 14.18]]}, "run_times": ["melt and quench of 2 cells with the learned potential PET-MAD, 64 runs (164 atoms): 2,375 to 5,383 s each on 4 vCPUs (AMD EPYC, Intel Xeon).", "r²SCAN relaxation, 128 runs (164 atoms): 133 to 978 s each on 16 vCPUs (AMD EPYC, Intel Xeon).", "HSE06 single point, 4 runs (164 atoms): 462 to 799 s each on 16 vCPUs (AMD EPYC, Intel Xeon)."]}